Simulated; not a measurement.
{"formula": "C12H11ClN4O", "space_group": "P-1", "property": "spin–orbit splittings at the band edges", "method": {"name": "r²SCAN with spin–orbit coupling", "program": "dft", "known_error": "In our tests on 11 semiconductors with no atom heavier than tellurium, r²SCAN's split-off energies were typically 5% under the measured ones (in Carrier and Wei, arXiv:cond-mat/0403409), while its gaps are usually too narrow, and its spin splittings have had only one test against measurement (Sakano et al., arXiv:1205.3005)."}, "notes": ["The bands, and so the gap, were made self-consistent with spin–orbit coupling, with no atom moved.", "The crystal has an inversion, which with time reversal keeps every level twofold, so no band's spins are split.", "Coordinates of k are in the reciprocal axes of the conventional cell.", "The remaining notes are on the crystal's structure and ground state.", "In a crystal of molecules, the gap in r²SCAN+rVV10 was typically 35 to 45% narrower than by G₀W₀ in our tests."], "values": {"r²SCAN_gap_without_the_coupling_eV": 3.06, "r²SCAN_gap_with_the_coupling_eV": 3.06, "valence_top_at": "near k = (0.21, 0.12, −0.08)", "conduction_bottom_at": "zone-boundary point k = (0, 0.5, 0.5)", "valence_spin_splitting_meV": 0, "valence_spin_splitting_coefficient_α_eV_Å": 0, "conduction_spin_splitting_meV": 0, "conduction_spin_splitting_coefficient_α_eV_Å": 0}, "structure": {"cell": {"a": 7.037, "b": 7.991, "c": 10.477, "alpha": 84.51, "beta": 82.93, "gamma": 78.88}, "sites": [["C", "2i", 0.0043, 0.1225, 0.1194], ["C", "2i", 0.0689, 0.2299, 0.018], ["C", "2i", 0.0641, 0.6646, 0.056], ["C", "2i", 0.1941, 0.8812, 0.8522], ["C", "2i", 0.2504, 0.3147, 0.4155], ["C", "2i", 0.262, 0.666, 0.0273], ["C", "2i", 0.263, 1.0008, 0.7437], ["C", "2i", 0.2712, 0.7898, 0.3759], ["C", "2i", 0.3266, 0.7743, 0.926], ["C", "2i", 0.3901, 0.3525, 0.591], ["C", "2i", 0.4364, 0.7562, 0.4482], ["C", "2i", 0.4388, 0.8276, 0.5696], ["H", "2i", 0.0258, 0.5633, 0.6075], ["H", "2i", 0.0136, 0.5817, 0.1356], ["H", "2i", 0.0861, 0.2967, 0.2732], ["H", "2i", 0.1078, 0.0367, 0.1754], ["H", "2i", 0.1631, 0.9557, 0.5673], ["H", "2i", 0.1578, 0.1202, 0.7388], ["H", "2i", 0.2236, 0.2299, -0.0053], ["H", "2i", 0.2896, 0.7239, 0.2862], ["H", "2i", 0.366, 0.5827, 0.0841], ["H", "2i", 0.4041, 0.0276, 0.7597], ["H", "2i", 0.4809, 0.776, 0.9027], ["O", "2i", 0.1154, 0.8844, 0.4068], ["N", "2i", 0.0934, 0.3576, 0.3519], ["N", "2i", 0.2364, 0.391, 0.5288], ["N", "2i", 0.2809, 0.9319, 0.6183], ["N", "2i", 0.4047, 0.2078, 0.3651], ["Cl", "2i", 0.3653, 0.4517, 0.7356]], "relaxed_in": "r²SCAN+rVV10", "starting_structure": "a measured one from the Crystallography Open Database"}, "ground_state": {"method": "r²SCAN+rVV10", "program": "dft", "energy_above_hull_meV_per_atom": 227, "magnetic_order": "none"}, "notes_on_the_results": {"notes": ["Without the coupling, neither edge is a threefold level that lies clear of the other bands, so no split-off energy is given."]}, "run_times": {"this_property": ["r²SCAN single point, 2 runs (58 atoms): 13 s (18 k-points) and 26 s (72 k-points) on 16 vCPUs (Intel Xeon).", "r²SCAN single point with band energies, 3 runs (58 atoms, 18 k-points): from 18 s (bands at 15 k-points) to 37 s (bands at 74 k-points) on 16 vCPUs (Intel Xeon), summing to 83 s.", "r²SCAN+SOC single point with band energies (58 atoms, 18 k-points, with a search for the band edges over many further k-points): 35 s on 16 vCPUs (Intel Xeon).", "Together these used 42 vCPU-minutes."]}}